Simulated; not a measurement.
{"material": "amorphous Ta₀.₇Ca₀.₃O₂.₀₅ on monolayer WS₂", "family": "amorphous insulators on monolayer channels", "design": {"channel": "WS2", "host": "Ta", "guest": "Ca", "share": 0.3, "nitrogen": 0}, "what": "one periodic stack of amorphous Ta₀.₇Ca₀.₃O₂.₀₅ and monolayer WS₂, with two interfaces", "formula": "Ca11Ta26W12H8O80S24", "method": "A stack is periodic, with one perfect trigonal prismatic sheet of 12 formula units between the two faces of a film of the insulator. The film was melted and quenched alone by the learned potential PET-MAD, with every mass set to 25 u, and four hydrogens on each face, which extra anions balance (two H₂O in an oxide). Restraints kept it within 21 Å, the anions apart, and each hydrogen on an anion near its face. That potential, with D3's dispersion, laid the sheet on the film and set the stack's height. Then r²SCAN+rVV10 relaxed its atoms for up to about eight steps at Γ, and r²SCAN at one other k-point lined up the sheet and the film's middle by the potentials at their atoms. The insulator's edges are medians over 6 cells of the glass alone, which PET-MAD quenched and r²SCAN relaxed. They are from PBE0 with 1/ε∞ of exact exchange, in one snapshot of PET-MAD's zero-point and 300 K vibrations. The sheet is cut from the 2H crystal, as r²SCAN+rVV10 relaxes that. Its edges are the free sheet's in HSE06, each moved as spin–orbit coupling moves r²SCAN's. The code is our DFT code, but for the crystal, the spin–orbit shifts and the glass's ε∞, which are VASP's.", "check_against_measurements": {"summary": "This method failed its check, against 20 barriers for holes by photoemission on MoS₂ and WS₂ of one or more layers. A change of insulator was 1.31 eV off (root mean square), where 0.5 was allowed and predicting no change gives 1.28. The values were 1.0 eV off, and the worst, one each of TiO₂ and ZnO, 2.5 eV. Three changes of channel on silica were 0.95 eV off, against 0.57. Six conduction edges by internal photoemission were from 0.4 eV too low to 1.4 eV too high. These figures are from before hydrogen was tethered to the anions in the melt. The channel's gap, which the barrier for electrons subtracts, is unchecked, as are the density, the permittivity and the bonds.", "properties": {}}, "caveats": ["The barriers rest on the dipoles of the film's faces, which the potential and the assumed amount of hydrogen set, and the standard errors leave that out. The potential feels no long-range field, and nothing keeps a film unpolarised. So a stack's barriers are for the film's middle, between faces whose own can differ by 2 eV. An insulator that is grown on a sheet may meet it quite differently, and its screening of the sheet's gap isn't included.", "A stack has a gap if r²SCAN gives it over 0.3 eV at its one k-point. The others are averaged in, and the mean is unsound if they are the majority.", "By our own rule, a cell is partly crystallised if its cations' strongest Bragg peak is over half a perfect crystal's. Glassy ones have 0.15 to 0.4 of it, and some lie between.", "The hybrid's gaps of these glasses can miss those of real films by about 2 eV either way. Silica's is 9.9 eV against a measured 8.9 (Afanas'ev and Stesmans, 2000).", "The quick quench leaves defects in some films, such as molecules of water, or silicon with under four anions."], "this_stack": {"electron_barrier_ev": 1.878, "hole_barrier_ev": 2.055, "r2scan_gap_at_one_k_point_ev": 2.496}, "mean_of_all_stacks": {"electron_barrier_ev": 1.362, "hole_barrier_ev": 2.572, "percent_with_a_gap": 100.0}, "partly_crystallised": false, "strongest_bragg_peak_of_the_cations": 0.202, "closest_pair_across_without_hydrogen": {"atoms": "S–O", "angstrom": 3.08}, "hydrogens_on_no_anion": 0, "quench_ps": 14.4, "structure_from_learned_potential": {"lattice_angstrom": [[10.97, 0.0, 0.0], [-5.485, 9.5, 0.0], [0.0, 0.0, 27.949]], "sites_fractional": [["W", 0.166, 0.6536, 0.0617], ["S", 0.8334, 0.3202, 0.0053], ["S", 0.8321, 0.32, 0.1173], ["W", 0.3348, 0.9872, 0.0606], ["S", 0.0003, 0.6525, 0.0052], ["S", 0.9993, 0.6544, 0.1169], ["W", 0.166, 0.1539, 0.0605], ["S", 0.8324, 0.82, 0.0048], ["S", 0.8338, 0.8207, 0.1166], ["W", 0.3338, 0.4865, 0.0617], ["S", 0.9991, 0.1535, 0.0051], ["S", 0.9994, 0.1523, 0.1168], ["W", 0.4996, 0.8199, 0.061], ["S", 0.1654, 0.485, 0.0071], ["S", 0.1663, 0.4867, 0.1175], ["W", 0.4999, 0.32, 0.061], ["S", 0.1664, 0.9864, 0.0048], ["S", 0.1669, 0.986, 0.1149], ["W", 0.6664, 0.6534, 0.0609], ["S", 0.3331, 0.3208, 0.0052], ["S", 0.3321, 0.3186, 0.1169], ["W", 0.833, 0.9866, 0.0609], ["S", 0.4986, 0.653, 0.0054], ["S", 0.5004, 0.6544, 0.1171], ["W", 0.6662, 0.1539, 0.0611], ["S", 0.3326, 0.8191, 0.0054], ["S", 0.3335, 0.8212, 0.1169], ["W", 0.8327, 0.4864, 0.0612], ["S", 0.5002, 0.1537, 0.0048], ["S", 0.4991, 0.1533, 0.1168], ["W", 0.9983, 0.8186, 0.0604], ["S", 0.6666, 0.487, 0.0051], ["S", 0.6661, 0.4872, 0.1169], ["W", 0.9979, 0.3186, 0.0617], ["S", 0.6661, 0.9867, 0.0052], ["S", 0.6665, 0.987, 0.1167], ["Ta", 0.1281, 0.2497, 0.433], ["O", 0.6457, 0.7896, 0.6807], ["O", 0.6847, 0.6996, 0.5901], ["Ta", 0.6564, 0.3519, 0.5523], ["Ta", 0.8633, 0.7353, 0.5678], ["O", 0.809, 0.8456, 0.7612], ["Ca", 0.7407, 0.1599, 0.46], ["O", 0.0825, 0.4019, 0.253], ["Ta", 0.3169, 0.0708, 0.6007], ["Ta", 0.9341, 0.2326, 0.6978], ["O", 0.3833, 0.9736, 0.6389], ["Ta", 0.11, 0.9161, 0.7965], ["O", 0.7236, 0.9522, 0.5025], ["O", 0.3723, 0.5187, 0.8206], ["O", 0.7803, 0.5592, 0.5352], ["O", 0.5176, 0.175, 0.5782], ["Ta", 0.9695, 0.5342, 0.762], ["O", 0.0438, 0.6243, 0.6976], ["Ta", 0.9714, 0.4678, 0.4013], ["O", 0.5249, 0.1357, 0.4583], ["O", 0.0562, 0.0195, 0.2113], ["O", 0.9568, 0.677, 0.6119], ["O", 0.907, 0.8277, 0.5061], ["O", 0.1076, 0.385, 0.8621], ["Ta", 0.6871, 0.6793, 0.7277], ["O", 0.6969, 0.4203, 0.6183], ["O", 0.7707, 0.6351, 0.6796], ["Ta", 0.8366, 0.9867, 0.807], ["O", 0.1697, 0.0056, 0.7382], ["Ta", 0.2215, 0.1757, 0.6928], ["O", 0.1075, 0.6609, 0.2581], ["O", 0.2727, 0.1829, 0.4388], ["Ta", 0.735, 0.8924, 0.625], ["O", 0.5262, 0.3761, 0.512], ["O", 0.0125, 0.9942, 0.8277], ["O", 0.1642, 0.0178, 0.6488], ["Ta", 0.9745, 0.4794, 0.2888], ["O", 0.9965, 0.7283, 0.7804], ["O", 0.6559, 0.7015, 0.4538], ["O", 0.6495, 0.5679, 0.7853], ["O", 0.2649, 0.2123, 0.2831], ["O", 0.4033, 0.7707, 0.838], ["O", 0.8951, 0.3594, 0.6518], ["O", 0.0091, 0.3872, 0.3398], ["O", 0.7719, 0.0038, 0.4099], ["Ca", 0.7506, 0.5414, 0.4548], ["Ca", 0.6614, 0.3773, 0.3401], ["Ta", 0.4788, 0.56, 0.4147], ["O", 0.9943, 0.9703, 0.306], ["O", 0.2518, 0.633, 0.9118], ["O", 0.1812, 0.8998, 0.314], ["Ta", 0.8692, 0.5169, 0.6599], ["Ca", 0.5153, 0.75, 0.5251], ["O", 0.0113, 0.339, 0.4377], ["O", 0.1726, 0.3006, 0.5024], ["O", 0.2812, 0.91, 0.407], ["O", 0.7985, 0.459, 0.7235], ["Ca", 0.2076, 0.3623, 0.3166], ["Ta", 0.1571, 0.0306, 0.2684], ["O", 0.735, 0.9433, 0.3121], ["O", 0.4352, 0.5267, 0.2928], ["Ca", 0.2063, 0.8478, 0.6861], ["O", 0.4823, 0.7031, 0.3763], ["Ta", 0.2434, 0.5705, 0.8478], ["O", 0.0459, 0.1712, 0.3706], ["O", 0.3692, 0.875, 0.7424], ["O", 0.6433, 0.9741, 0.7894], ["O", 0.8135, 0.0777, 0.652], ["O", 0.4161, 0.8079, 0.234], ["O", 0.4708, 0.1838, 0.3605], ["O", 0.8602, 0.1672, 0.8315], ["O", 0.4225, 0.7937, 0.4585], ["O", 0.2891, 0.4103, 0.398], ["O", 0.4012, 0.5212, 0.5751], ["O", 0.5982, 0.9051, 0.5935], ["Ta", 0.4444, 0.9258, 0.8005], ["O", 0.7766, 0.3539, 0.4066], ["Ta", 0.3881, 0.1106, 0.4172], ["O", 0.5866, 0.486, 0.394], ["O", 0.2928, 0.2261, 0.5699], ["O", 0.1061, 0.2476, 0.6719], ["Ca", 0.6158, 0.1063, 0.6408], ["Ta", 0.3587, 0.3878, 0.5292], ["O", 0.771, 0.3042, 0.5229], ["Ta", 0.45, 0.4348, 0.7838], ["Ca", 0.5235, 0.4984, 0.6384], ["O", 0.8739, 0.8429, 0.3919], ["O", 0.5531, 0.1368, 0.8135], ["Ta", 0.7386, 0.2037, 0.7918], ["Ca", 0.5327, 0.7596, 0.2951], ["O", 0.1335, 0.6034, 0.806], ["Ta", 0.8767, 0.9889, 0.3537], ["O", 0.3804, 0.8298, 0.3258], ["O", 0.2954, 0.2836, 0.75], ["O", 0.272, 0.9397, 0.825], ["O", 0.3876, 0.2607, 0.6597], ["Ca", 0.0455, 0.7906, 0.3797], ["O", 0.0135, 0.3939, 0.7404], ["Ca", 0.0771, 0.0644, 0.5355], ["O", 0.4621, 0.3116, 0.8263], ["O", 0.1997, 0.9518, 0.556], ["O", 0.999, 0.0671, 0.4601], ["Ta", 0.3543, 0.7786, 0.3985], ["O", 0.9728, 0.614, 0.4364], ["O", 0.9413, 0.5746, 0.3425], ["O", 0.9246, 0.1117, 0.7471], ["O", 0.4117, 0.5316, 0.479], ["O", 0.7923, 0.3851, 0.2722], ["O", 0.9109, 0.9284, 0.5938], ["O", 0.7333, 0.8674, 0.8586], ["O", 0.1884, 0.6174, 0.3941], ["Ta", 0.8073, 0.8938, 0.4588], ["O", 0.4898, 0.5344, 0.7184], ["Ta", 0.2714, 0.8301, 0.272], ["O", 0.7354, 0.1892, 0.7251], ["O", 0.8333, 0.3973, 0.8076], ["O", 0.2802, 0.9719, 0.2317], ["H", 0.4241, 0.822, 0.1999], ["H", 0.0946, 0.013, 0.1809], ["H", 0.1133, 0.427, 0.2205], ["H", 0.4412, 0.4677, 0.2684], ["H", 0.0174, 0.3012, 0.8542], ["H", 0.1925, 0.5649, 0.9356], ["H", 0.4916, 0.2404, 0.826], ["H", 0.6332, 0.8226, 0.8637]]}, "structure_after_r2scan": {"lattice_angstrom": [[10.97, 0.0, 0.0], [-5.485, 9.5, 0.0], [0.0, 0.0, 27.949]], "sites_fractional": [["W", 0.1394, 0.6239, 0.0655], ["S", 0.806, 0.2897, 0.0093], ["S", 0.8055, 0.2895, 0.1218], ["W", 0.307, 0.9569, 0.0651], ["S", 0.9728, 0.6224, 0.009], ["S", 0.9727, 0.6237, 0.1216], ["W", 0.1391, 0.1235, 0.0651], ["S", 0.8056, 0.7894, 0.009], ["S", 0.8066, 0.7898, 0.1211], ["W", 0.307, 0.4563, 0.0658], ["S", 0.9724, 0.1231, 0.009], ["S", 0.9725, 0.1226, 0.1217], ["W", 0.4726, 0.7894, 0.0653], ["S", 0.1387, 0.4552, 0.0104], ["S", 0.1392, 0.4564, 0.1216], ["W", 0.4727, 0.2896, 0.0655], ["S", 0.1399, 0.9569, 0.0089], ["S", 0.1401, 0.9564, 0.1202], ["W", 0.6394, 0.623, 0.0654], ["S", 0.3065, 0.2903, 0.0093], ["S", 0.3056, 0.2888, 0.1218], ["W", 0.8065, 0.9565, 0.0652], ["S", 0.4725, 0.6226, 0.0092], ["S", 0.4733, 0.6233, 0.1218], ["W", 0.6394, 0.1234, 0.0654], ["S", 0.3063, 0.7902, 0.0092], ["S", 0.3062, 0.7906, 0.1214], ["W", 0.8062, 0.4563, 0.0655], ["S", 0.4733, 0.1237, 0.009], ["S", 0.4728, 0.1229, 0.1216], ["W", 0.9727, 0.7893, 0.0648], ["S", 0.6395, 0.4562, 0.0093], ["S", 0.6395, 0.4564, 0.1217], ["W", 0.9714, 0.2884, 0.0657], ["S", 0.6394, 0.9564, 0.0092], ["S", 0.6398, 0.9566, 0.1214], ["Ta", 0.139, 0.272, 0.4313], ["O", 0.6452, 0.7874, 0.6787], ["O", 0.7037, 0.7059, 0.5907], ["Ta", 0.6663, 0.3668, 0.5511], ["Ta", 0.8833, 0.7504, 0.5665], ["O", 0.8325, 0.8703, 0.7559], ["Ca", 0.7553, 0.1866, 0.4575], ["O", 0.0907, 0.4193, 0.2508], ["Ta", 0.318, 0.0819, 0.5998], ["Ta", 0.9268, 0.239, 0.6968], ["O", 0.3902, 0.9849, 0.6359], ["Ta", 0.1108, 0.9124, 0.7966], ["O", 0.7327, 0.9786, 0.5018], ["O", 0.3757, 0.5105, 0.8207], ["O", 0.7993, 0.5737, 0.5332], ["O", 0.5198, 0.1909, 0.5764], ["Ta", 0.975, 0.5316, 0.762], ["O", 0.0502, 0.6268, 0.6973], ["Ta", 0.9879, 0.4968, 0.3988], ["O", 0.5396, 0.1629, 0.4555], ["O", 0.0159, 0.9659, 0.2181], ["O", 0.9699, 0.6856, 0.6119], ["O", 0.9109, 0.8406, 0.5037], ["O", 0.1053, 0.3741, 0.8599], ["Ta", 0.7043, 0.6966, 0.7271], ["O", 0.706, 0.4331, 0.6173], ["O", 0.7929, 0.6536, 0.6804], ["Ta", 0.8341, 0.9793, 0.8115], ["O", 0.174, 0.0061, 0.739], ["Ta", 0.228, 0.1762, 0.6947], ["O", 0.131, 0.6839, 0.2574], ["O", 0.2785, 0.1966, 0.4362], ["Ta", 0.7412, 0.894, 0.6235], ["O", 0.5349, 0.3957, 0.5128], ["O", 0.0118, 0.9879, 0.8293], ["O", 0.1693, 0.0206, 0.6497], ["Ta", 0.9871, 0.5013, 0.2864], ["O", 0.9988, 0.7252, 0.7799], ["O", 0.6576, 0.7232, 0.456], ["O", 0.6653, 0.5948, 0.7866], ["O", 0.2438, 0.2181, 0.2721], ["O", 0.3999, 0.7619, 0.838], ["O", 0.8974, 0.3612, 0.6512], ["O", 0.0165, 0.407, 0.3377], ["O", 0.7775, 0.0197, 0.4075], ["Ca", 0.7799, 0.5912, 0.4528], ["Ca", 0.6762, 0.4063, 0.3392], ["Ta", 0.4891, 0.5825, 0.4149], ["O", 0.0183, 0.9664, 0.3163], ["O", 0.2553, 0.6119, 0.9135], ["O", 0.2217, 0.9316, 0.312], ["Ta", 0.8772, 0.5273, 0.6601], ["Ca", 0.5212, 0.7676, 0.5212], ["O", 0.0254, 0.3644, 0.4349], ["O", 0.1801, 0.3164, 0.5001], ["O", 0.3026, 0.9334, 0.4033], ["O", 0.8039, 0.4654, 0.723], ["Ca", 0.2157, 0.3786, 0.3136], ["Ta", 0.1577, 0.0311, 0.2667], ["O", 0.765, 0.9614, 0.3079], ["O", 0.4416, 0.5412, 0.2878], ["Ca", 0.2129, 0.8488, 0.6829], ["O", 0.4978, 0.7186, 0.3718], ["Ta", 0.2449, 0.5602, 0.8479], ["O", 0.055, 0.1902, 0.3683], ["O", 0.3658, 0.8652, 0.7412], ["O", 0.6383, 0.9566, 0.7884], ["O", 0.8177, 0.0764, 0.6526], ["O", 0.4469, 0.8394, 0.2309], ["O", 0.4823, 0.213, 0.3579], ["O", 0.8417, 0.1423, 0.8412], ["O", 0.4392, 0.808, 0.4524], ["O", 0.3004, 0.4281, 0.3966], ["O", 0.4087, 0.5308, 0.5764], ["O", 0.606, 0.9082, 0.5916], ["Ta", 0.4415, 0.917, 0.7993], ["O", 0.7932, 0.3862, 0.406], ["Ta", 0.4016, 0.1339, 0.4143], ["O", 0.6003, 0.512, 0.3949], ["O", 0.2943, 0.2338, 0.5665], ["O", 0.0968, 0.2324, 0.6801], ["Ca", 0.6217, 0.1111, 0.6358], ["Ta", 0.3667, 0.4034, 0.5286], ["O", 0.7777, 0.3089, 0.5254], ["Ta", 0.4704, 0.4445, 0.7833], ["Ca", 0.5327, 0.5071, 0.6383], ["O", 0.877, 0.8524, 0.3948], ["O", 0.5576, 0.1265, 0.8088], ["Ta", 0.7456, 0.1854, 0.7885], ["Ca", 0.5558, 0.7775, 0.2913], ["O", 0.1314, 0.5967, 0.8082], ["Ta", 0.8916, 0.0037, 0.3549], ["O", 0.4089, 0.8542, 0.3214], ["O", 0.3194, 0.2855, 0.7501], ["O", 0.2729, 0.9349, 0.8246], ["O", 0.3857, 0.2652, 0.6562], ["Ca", 0.0635, 0.8225, 0.374], ["O", 0.03, 0.4057, 0.7356], ["Ca", 0.082, 0.0798, 0.5325], ["O", 0.5014, 0.3275, 0.8231], ["O", 0.1906, 0.9559, 0.5577], ["O", 0.0051, 0.0856, 0.4576], ["Ta", 0.3715, 0.7999, 0.3925], ["O", 0.9985, 0.6477, 0.4331], ["O", 0.958, 0.6015, 0.3398], ["O", 0.8955, 0.133, 0.7572], ["O", 0.4147, 0.5466, 0.4791], ["O", 0.8049, 0.4136, 0.2698], ["O", 0.9195, 0.9393, 0.5921], ["O", 0.7207, 0.837, 0.8553], ["O", 0.2059, 0.6384, 0.3875], ["Ta", 0.8134, 0.9156, 0.4585], ["O", 0.5076, 0.5366, 0.7183], ["Ta", 0.2967, 0.8535, 0.2677], ["O", 0.7291, 0.1919, 0.7204], ["O", 0.8419, 0.38, 0.8038], ["O", 0.2831, 0.9841, 0.2268], ["H", 0.4579, 0.8507, 0.1967], ["H", 0.0143, 0.9152, 0.1897], ["H", 0.1255, 0.4473, 0.2187], ["H", 0.4451, 0.4871, 0.2613], ["H", 0.0119, 0.2915, 0.8553], ["H", 0.1911, 0.539, 0.9351], ["H", 0.5197, 0.2483, 0.8203], ["H", 0.6196, 0.7921, 0.8586]]}, "definitions": "The barrier for holes is the channel's valence edge less the insulator's, and that for electrons is the insulator's conduction edge less the channel's. By our own rule, the glass's valence edge passes over one filled level for every 20 anions, which in oxides usually puts it 0.2 to 0.7 eV under the highest, and with nitrogen can put it further. Its conduction edge passes over up to as many empty levels that are spread over fewer than ten atoms.", "run_times": ["r²SCAN and HSE06 on the channel in our DFT code, 2 runs (3 to 12 atoms): 22 to 28 s each on 16 vCPUs (AMD EPYC, Intel Xeon).", "melt, quench and vibrations of the glass with PET-MAD, 6 runs (104 atoms): 1,608 to 1,800 s each on 4 vCPUs (AMD EPYC).", "r²SCAN relaxation of the glass in our DFT code, 6 runs (104 atoms): 127 to 1,175 s each on 16 vCPUs (AMD EPYC, Intel Xeon).", "levels of the glass in our DFT code, once with HSE06 and twice with dielectric-dependent PBE0, 6 runs (104 atoms): 307 to 960 s each on 16 vCPUs (AMD EPYC, Intel Xeon).", "melt and quench of the film with PET-MAD, 16 runs (125 atoms): 1,939 to 2,838 s each on 4 vCPUs (AMD EPYC).", "relaxation of the sheet on the film with PET-MAD and D3, 16 runs (161 atoms): 454 to 661 s each on 4 vCPUs (AMD EPYC).", "r²SCAN+rVV10 relaxation of the stack in our DFT code, 16 runs (161 atoms): 71 to 257 s each on 16 vCPUs (AMD EPYC, Intel Xeon)."]}